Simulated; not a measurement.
{"subject": "Segregation of Ir in place of Al to the coincidence interface of IrAl(110) with O-terminated α-quartz SiO2(0001)", "series": ["Guests in place of Al at the coincidence interface of IrAl(110) with O-terminated α-quartz SiO2(0001), in which the guest changes", "Ir in place of Al at the interfaces of IrAl (CsCl type), in which the other material or the faces that meet changes"], "method": "Plane-wave PAW r²SCAN, at a cutoff of 570 eV, with no spin–orbit coupling, zero-point energy or entropy. The periodic cell has 228 sites and one guest for every 1.27 nm² of the interface, 8.5 Å from its images. Its size is fixed, and its second interface, whose atoms are held, is 12.9 Å away across the IrAl. The learned potential PET-MAD proposed forms at the interface from 68 starts. r²SCAN relaxed 7 of those forms, mostly the likeliest to be lowest. The perfect crystal, in a cell of 128 sites, was searched likewise. A guest beside a vacancy wasn't tried, and a large one may lie lower there. Nor was it tried on the sites of the SiO2 or inside that, where it may lie lower. Relaxations ran to 0.015 eV/Å, looser than the program's default, on 3 k-points with a Gaussian smearing of 0.25 eV. Each energy is a single point on 19 k-points, at a smearing of 0.15 eV, with a search for lower electronic states, extrapolated to no smearing. In those the program solves a few k-points and interpolates to the rest, which isn't its default, and the search's trials take a coarser mesh. The other cells' meshes are about as dense. The other methods are such single points on r²SCAN's lowest structures, scaled to their own volume of IrAl: PBEsol (510 eV, lengths × 0.9984) and RPBE (510 eV, lengths × 1.0128). Neighbours are an element's atoms up to 1.25 times as far as its nearest. A segregation energy is a form's energy less that of the guest's lowest form in the perfect crystal, so a negative one means that the interface binds it. Whether the guest would dissolve or precipitate isn't tested.", "known_errors": "In our tests on 6 cases at interfaces, twice the area moved the lowest segregation energy by 0.04 eV on average (8% of the mean size, and at most 0.11 eV), and the change in the work of separation by 0.07 eV on average (8% of the mean size, and at most 0.18 eV). Harder searches on other potentials found a form over 0.05 eV lower, in the bulk or at the interface, in none of 20 random cases, and on the faces in 4 of 20. None of those tests had a compound wire or SiO2. Perfect IrAl is barely stable against vacancies, and in r²SCAN slightly unstable. ", "lab_check": "Too few measurements could be compared to pass or fail our segregation energies at interfaces. Against the only one, a loosely measured enthalpy at Al's interface with Al₂O₃, r²SCAN bound the guest too weakly, by 57% of the measured size.", "clean_interface": {"method": "r²SCAN", "surface_cells_of_wire_and_partner": [10, 6], "angle_between_their_shortest_lattice_vectors_deg": 0.0, "wire_strain_percent": 0, "partner_principal_strains_percent": [1.4, -0.6], "wire_thickness_A": 12.9, "partner_thickness_A": 11.5, "wire_atoms_in_a_full_layer": 20, "wire_atoms_added_at_the_interface": 6, "wires_outer_layers": [{"atoms": 6, "spacing_from_the_partners_first_layer_A": 0.51}, {"atoms": 20, "spacing_from_the_partners_first_layer_A": 2.4}], "pairs_across_the_interface": {"Al-O": {"shortest_A": 1.7, "within_2.24_A": {"pairs_per_nm2": 14.2, "mean_A": 1.84}}, "Al-Si": {"shortest_A": 3.0}, "Ir-O": {"shortest_A": 3.05}, "Ir-Si": {"shortest_A": 4.02}}, "work_of_separation_J_m2": 6.38, "parted_face": "The faces keep the interface's own arrangement or number of atoms, so they aren't both perfect.", "work_of_adhesion_against_a_perfect_face_J_m2": 5.23, "work_of_parting_one_layer_within_the_wire_J_m2": 3.75, "bonds_that_the_partners_bare_face_formed_A": {"O-O": [1.61, 1.61, 1.61, 1.61, 1.62, 1.62]}, "partner": "Every layer of it has distorted, by 0.19 to 1.0 Å.", "found_by": "learned potentials' searches over translations and the number of the wire's formula units, with the lowest forms relaxed in r²SCAN. The orientation and termination were chosen, and the interface was kept sharp.", "antisites": "The clean interface already has Ir on sites of the crystal's Al (1.3 to 1.4 Å from the plane). Sites here are named by their atoms in the clean cell. So a guest or vacancy in such an atom's place is really on the other sublattice, and its binding includes that antisite's removal, while the other element in its place restores the crystal's order."}, "doubts": ["Some of these results are doubtful; see the notes after them."], "in_the_perfect_crystal": [{"form": "in place of Al", "r²SCAN": {"site_without_the_guest": {"neighbours": "8 Ir at a mean 2.59 Å and 6 Al at a mean 2.99 Å", "Voronoi_volume_A3": 13.4}, "guest_to_neighbours_A": {"Ir": [2.66, 2.66, 2.66, 2.66, 2.66, 2.66, 2.66, 2.66], "Al": [2.95, 2.95, 2.95, 2.95, 2.95, 2.95]}, "guest_Voronoi_volume_A3": 14.0, "largest_move_of_the_host_A": 0.07, "guest_Bader_charge_e": -0.45, "guest_Hirshfeld_moment_muB": 0.0}, "PBEsol": {"guest_Hirshfeld_moment_muB": 0.0}, "RPBE": {"guest_Hirshfeld_moment_muB": 0.0}}], "at_the_interface": [{"form": "in place of Al, 1.1 Å from the plane", "such_places_per_nm2": 0.79, "r²SCAN": {"site_without_the_guest": {"neighbours": "1 O at a mean 1.93 Å and 7 Ir at a mean 2.82 Å", "Voronoi_volume_A3": 15.6}, "guest_to_neighbours_A": {"O": [2.23], "Ir": [2.61, 2.61, 2.64, 2.7, 2.72, 2.79, 2.98], "Al": [2.68, 3.17, 3.26, 3.27]}, "guest_Voronoi_volume_A3": 15.3, "largest_move_of_the_host_A": 0.17, "guest_Bader_charge_e": 0.07, "guest_Hirshfeld_moment_muB": 0.03, "segregation_energy_eV": -0.97}, "PBEsol": {"guest_Hirshfeld_moment_muB": 0.0}, "RPBE": {"guest_Hirshfeld_moment_muB": 0.0}}, {"form": "in place of Al, 1.6 Å from the plane", "such_places_per_nm2": 0.79, "r²SCAN": {"site_without_the_guest": {"neighbours": "6 Ir at a mean 2.61 Å, 5 Al at a mean 2.99 Å and 3 O at a mean 3.65 Å", "Voronoi_volume_A3": 17.2}, "guest_to_neighbours_A": {"Al": [2.59, 2.74, 2.96, 3.14, 3.22], "Ir": [2.6, 2.65, 2.66, 2.75, 2.75, 2.77], "O": [3.41, 3.43, 3.74]}, "guest_Voronoi_volume_A3": 17.4, "largest_move_of_the_host_A": 0.15, "guest_Bader_charge_e": -0.65, "guest_Hirshfeld_moment_muB": 0.01, "segregation_energy_eV": -0.84}}, {"form": "in place of Al, 1.6 Å from the plane (the roomiest site)", "such_places_per_nm2": 0.79, "r²SCAN": {"site_without_the_guest": {"neighbours": "6 Ir at a mean 2.60 Å and 5 Al at a mean 3.03 Å", "Voronoi_volume_A3": 17.4}, "guest_to_neighbours_A": {"Ir": [2.57, 2.61, 2.68, 2.69, 2.79, 2.81], "Al": [2.59, 2.9, 2.93, 3.15], "O": [3.51, 3.55, 3.58, 4.24, 4.37]}, "guest_Voronoi_volume_A3": 17.7, "largest_move_of_the_host_A": 0.18, "guest_Bader_charge_e": -0.59, "guest_Hirshfeld_moment_muB": 0.67, "segregation_energy_eV": -0.79}}, {"form": "in place of Al, 0.8 Å from the plane", "such_places_per_nm2": 0.79, "r²SCAN": {"site_without_the_guest": {"neighbours": "1 O at a mean 1.89 Å and 6 Ir at a mean 2.76 Å", "Voronoi_volume_A3": 15.9}, "guest_off_that_site_A": 0.38, "guest_to_neighbours_A": {"O": [2.25], "Ir": [2.63, 2.64, 2.66, 2.68, 2.74, 2.76, 2.95]}, "guest_Voronoi_volume_A3": 15.8, "largest_move_of_the_host_A": 0.2, "guest_Bader_charge_e": 0.13, "guest_Hirshfeld_moment_muB": 0.0, "segregation_energy_eV": -0.57}}, {"form": "in place of Al, 1.1 Å from the plane", "such_places_per_nm2": 0.79, "r²SCAN": {"site_without_the_guest": {"neighbours": "1 O at a mean 1.96 Å, 7 Ir at a mean 2.86 Å and 3 Al at a mean 3.00 Å", "Voronoi_volume_A3": 16.0}, "guest_to_neighbours_A": {"O": [2.3], "Al": [2.58, 2.98, 3.22], "Ir": [2.62, 2.68, 2.7, 2.72, 2.75, 2.87, 2.97]}, "guest_Voronoi_volume_A3": 15.6, "largest_move_of_the_host_A": 0.14, "guest_Bader_charge_e": -0.07, "guest_Hirshfeld_moment_muB": 0.0, "segregation_energy_eV": -0.37}}, {"form": "in place of Al, 1.0 Å from the plane", "such_places_per_nm2": 0.79, "r²SCAN": {"site_without_the_guest": {"neighbours": "1 O at a mean 1.91 Å and 7 Ir at a mean 2.84 Å", "Voronoi_volume_A3": 15.5}, "guest_off_that_site_A": 0.33, "guest_to_neighbours_A": {"O": [2.22], "Ir": [2.64, 2.66, 2.68, 2.71, 2.71, 2.87, 2.97], "Al": [2.76, 3.09, 3.13, 3.25]}, "guest_Voronoi_volume_A3": 15.5, "largest_move_of_the_host_A": 0.41, "guest_Bader_charge_e": 0.05, "guest_Hirshfeld_moment_muB": 0.0, "segregation_energy_eV": -0.18}}, {"form": "in place of Al, 0.7 Å from the plane, towards the SiO2 (the tightest site)", "such_places_per_nm2": 0.79, "r²SCAN": {"site_without_the_guest": {"neighbours": "3 O at a mean 1.92 Å", "Voronoi_volume_A3": 12.3}, "guest_to_neighbours_A": {"O": [1.96, 2.3, 2.45], "Ir": [2.41, 2.52, 2.73]}, "guest_Voronoi_volume_A3": 14.1, "largest_move_of_the_host_A": 0.39, "guest_Bader_charge_e": 0.6, "guest_Hirshfeld_moment_muB": 0.56, "segregation_energy_eV": 1.18}}], "lowest_form": {"segregation_energy_eV": {"r²SCAN": -0.97, "PBEsol": -0.78, "RPBE": -0.7}, "agreement": "The methods agree on the sign. In r²SCAN, PBEsol and RPBE the interface binds the guest. They span 0.27 eV, or 28% of the largest."}, "cohesion": {"method": "The cell is parted between its two materials by 13 Å of vacuum, with a dipole correction, and relaxed. The change in the work of separation is the guest's energy on the faces less that in its lowest form at the interface (Rice and Wang's measure), so a positive one strengthens it and a negative one embrittles it. This is ideal brittle parting, with no plasticity, and it matters only as far as the guest gathers there. r²SCAN relaxed 3 of the potential's forms on the faces. The two materials stay joined at the cell's second interface.", "lab_check": "This sort missed its lab check, of the sign of a guest's effect on adhesion. With the guest in the lowest form that counted on either face, r²SCAN (in some cases r²SCAN+rVV10) had the right sign in 12 of 13 cases where it lowers a measured adhesion, and in 6 of 11 where it raises one (3 of 11 before we found values on oxides' faces unsound, and stopped counting them). With the guest kept on the wire's face those were 9 of 13 and 9 of 11. Most of the measurements are loose, and a bare face can be far more reactive than a real one.", "doubts": ["The bare oxygen-rich face is far more reactive than a real one, and the lowest way of pairing its oxygens wasn't searched for.", "Some of these results are doubtful; see the notes after them."], "with_the_guest_on_the_face_of_the_wire": {"form": "in place of Al, 1.8 Å beneath the outermost plane of the face of IrAl", "r²SCAN": {"site_without_the_guest": {"neighbours": "7 Ir at a mean 2.68 Å and 4 Al at a mean 3.01 Å", "Voronoi_volume_A3": 19.8}, "guest_to_neighbours_A": {"Al": [2.36], "Ir": [2.62, 2.66, 2.68, 2.68, 2.74, 2.82, 2.95]}, "guest_Voronoi_volume_A3": 19.5, "largest_move_of_the_host_A": 0.37, "guest_Bader_charge_e": -0.61, "guest_Hirshfeld_moment_muB": 0.0, "change_in_work_function_eV": 0.07}, "PBEsol": {"guest_Hirshfeld_moment_muB": 0.0}, "RPBE": {"guest_Hirshfeld_moment_muB": 0.0}}, "with_the_guest_on_the_face_of_the_other_material": "No value is given. That parting may be the easier one.", "notes_on_the_results": {"doubts": ["The clean IrAl parts more easily within itself, so this isn't where the joint would break, and its own atoms may also gain by staying on the other face.", "So its faces are metastable, and the value of a guest that disturbs them is unsure by up to about 1.8 eV."]}}, "structure": {"about": "The lowest form at the interface, relaxed in r²SCAN, in Å, from the guest outwards. The interface is normal to z.", "cell": [[0.0, 8.467, 0.0], [-14.968, 0.0, 0.0], [-0.551, -0.964, 24.381]], "atoms": "Ir 0.00 0.00 0.00; O 0.20 0.37 2.19; Ir -1.26 -2.24 -0.48; Ir -2.61 0.03 -0.03; Ir -1.30 2.27 -0.38; Al 0.60 2.00 1.67; Ir -1.25 0.03 -2.39; Ir 1.71 -2.08 -0.40; Ir 1.69 2.16 -0.46; Ir 1.68 0.03 -2.46; Al 3.15 0.07 -0.31; Al 0.19 2.15 -2.44; Al 0.25 -2.11 -2.49; Al -2.37 -1.93 1.67; Si -0.65 -0.17 3.50; O -1.65 -1.35 3.11; Al 3.24 -2.13 1.61; Al 0.29 -4.19 -0.27; Al -2.81 -2.12 -2.41; Al -2.77 2.17 -2.44; O 1.04 3.01 2.99; O -1.46 1.09 4.11; Al 3.23 -2.11 -2.39; Al 0.21 0.01 -4.53; Al 3.24 2.15 -2.47; O 0.47 -0.62 4.58; Ir -4.24 2.13 -0.42; Ir -4.29 -2.09 -0.33; O 3.63 -1.14 2.93; Ir -4.21 0.02 -2.44; O -2.66 -3.72 2.08; Ir -1.27 4.25 -2.49; Al -2.91 4.21 0.28; O 1.32 -3.02 3.95; Ir -1.28 -2.11 -4.57; Ir 4.71 -2.15 -0.37; Ir 4.73 2.10 -0.44; Ir -1.28 2.12 -4.57; Ir 1.75 4.26 -2.47; Al 3.29 4.08 0.24; Ir 4.69 0.01 -2.46; Al -2.77 0.01 -4.52; O 2.99 -3.86 2.09; Ir 1.72 2.13 -4.57; Ir 1.73 -2.12 -4.57; Al -5.50 0.07 0.45; Al 3.21 0.01 -4.50; Si 1.02 -2.01 5.19; O 3.84 1.21 3.98; Si 4.68 -0.05 3.43; Si 2.09 -4.33 3.41; Si -1.57 2.22 5.24; O -4.24 2.92 3.09; Al 5.99 -0.11 0.40; O -5.55 0.74 2.21; O 5.66 0.45 2.17; O -2.08 3.57 4.50; Al 0.22 4.24 -4.52; Si -3.25 4.08 3.50; O -0.13 2.45 5.93; O -4.55 -0.60 4.50; Al -5.53 2.67 1.95; Ir -4.30 4.27 -2.44; Al -5.76 -2.07 -2.38; Al 5.94 2.25 1.68; Ir -4.26 -2.10 -4.55; Ir -4.27 2.12 -4.55; O -4.02 -3.14 4.18; Al -5.77 2.13 -2.38; O 3.12 3.65 4.56; O 2.39 -1.75 6.01; Si 3.59 2.24 5.19; O -0.10 -2.61 6.18; O -2.61 -1.73 5.93; Ir -1.27 -0.01 -6.65; Al -2.78 4.25 -4.51; O 2.42 1.69 6.16; Si -5.82 -0.18 3.57; Ir 4.76 4.25 -2.46; Ir 1.71 0.02 -6.65; Ir 4.72 -2.10 -4.55; Ir 4.72 2.11 -4.56; Si -4.06 -1.95 5.27; Al 6.22 -2.08 -2.41; Al 3.24 4.24 -4.51; Al 0.24 -2.11 -6.69; Al 6.25 2.13 -2.40; Al 0.21 2.12 -6.69; O -2.61 1.74 6.39; Si 1.01 1.88 6.93; Ir -5.89 4.22 -0.04; O 5.60 -0.63 4.62; Al -5.76 0.02 -4.47; O -6.50 -1.53 3.04; Al -6.57 -2.84 1.90; O 5.99 2.90 3.26; Si -1.49 -2.31 6.95; Ir -7.27 -1.91 -0.34; Al -2.76 2.13 -6.68; Ir -7.29 1.92 -0.28; Al -2.78 -2.11 -6.69; O 0.62 0.44 7.55; Ir 6.40 -4.21 0.00; Ir -7.26 0.02 -2.44; Al 6.23 0.01 -4.49; Al 3.21 -2.10 -6.68; Al 3.22 2.12 -6.68; Ir -4.27 0.02 -6.63; Ir -1.27 4.25 -6.65; Ir 1.72 4.22 -6.64; O -6.71 0.85 4.46; Ir 4.71 0.00 -6.62; O 4.94 2.46 6.05; O 6.26 -3.16 4.24; Si 3.44 -2.30 7.09; Si 6.02 -2.00 5.35; O -1.30 -1.22 8.12; O -6.69 4.12 2.90; O -5.20 2.13 6.22; O 4.89 -2.44 6.42; Al -5.75 4.25 -4.51; Si -3.98 1.89 7.24; O -5.09 -2.41 6.45; O -1.96 -3.71 7.60; O 1.18 2.92 8.16; Si -0.31 -0.11 8.75; Al 6.20 4.25 -4.51; Ir -7.26 4.27 -2.49; Ir -7.25 -2.11 -4.55; Ir -7.25 2.13 -4.56; Al 0.23 -0.01 -8.85; Ir -4.25 4.24 -6.62; Si 7.01 3.92 3.94; Si -6.69 1.90 5.69; O 2.99 -3.76 7.63; Al -5.75 -2.10 -6.65; Al -5.77 2.13 -6.68; Ir -1.25 2.11 -8.74; Ir -1.27 -2.12 -8.77; Al -2.78 0.02 -8.72; Ir 1.71 -2.11 -8.74; O 3.48 -1.32 8.38; Ir 4.72 4.24 -6.62; O -4.30 0.55 8.08; Ir 1.72 2.11 -8.77; Al 3.23 -0.01 -8.76; Al 6.21 -2.10 -6.66; Al 6.22 2.13 -6.66; O 5.09 0.68 7.95; O -1.11 1.12 9.38; Si 5.84 1.92 7.28; O -7.29 3.34 5.28; O -3.89 3.13 8.26; Al 0.26 4.23 -8.79; Ir -7.25 0.01 -6.61; O -7.58 -1.73 6.14; Ir -4.25 -2.12 -8.74; Si -6.49 -2.23 7.21; Ir -4.28 2.16 -8.73; O 0.55 -0.77 9.94; O 1.10 -3.25 9.42; Si 4.27 -0.10 9.07; Si 2.06 -4.37 8.80; O 7.29 1.37 6.85; Ir 4.71 2.13 -8.71; Ir 4.71 -2.11 -8.73; Al -2.75 4.21 -8.84; Si -2.82 -4.27 8.85; Al 3.23 4.24 -8.75; O 3.25 0.91 9.81; Al -5.75 -0.01 -8.78; O -6.36 -1.10 8.35; Si -5.39 -0.06 9.11; O -3.61 -3.04 9.52; Al 6.21 0.02 -8.70; Ir -7.26 4.25 -6.62; O -1.89 3.51 9.96; O 6.02 3.12 8.35; Ir -1.42 0.21 -10.73; Si 0.76 -2.22 10.63; Si -1.72 2.02 10.57; Ir 1.83 0.06 -10.78; O 3.00 3.53 9.99; O -6.99 -3.59 7.95; Al -5.77 4.26 -8.70; Al 0.26 2.04 -11.09; Al 0.17 -2.01 -11.16; O -4.66 -0.81 10.32; Al -2.74 -2.23 -10.90; Si 3.20 2.17 10.82; Ir -7.24 -2.09 -8.69; O 5.32 -0.65 10.18; Ir -4.20 0.21 -10.71; Al 6.22 4.22 -8.73; Ir -7.26 2.12 -8.74; O -3.10 1.39 11.06; Al 3.18 2.16 -10.93; Ir -1.16 4.31 -10.78; O -6.37 1.08 9.72; Ir 4.80 0.24 -10.71; Ir 1.84 4.48 -10.74; O -0.48 -2.72 11.49; Si -4.24 -2.29 10.79; O 6.01 -3.15 9.71; O 2.02 -2.04 11.67; O -0.77 2.10 11.91; Al 3.46 -2.02 -11.50; Si 6.98 -4.25 9.03; O 2.02 1.92 11.91; Al -3.14 2.31 -11.70; Ir -4.40 4.40 -10.72; Si 5.79 -2.04 10.85; Ir 4.75 4.35 -10.71; Al -5.85 2.12 -10.97; Al 6.19 -2.08 -10.85; O -3.22 -2.11 12.07; O 4.58 2.26 11.70; O -7.10 3.52 10.19; Si -6.66 2.14 10.87; O -5.47 -3.12 11.39; O 4.68 -2.49 11.99; Ir 7.65 0.13 -10.71; Al 6.16 2.28 -11.51; Al -6.02 -1.91 -11.67; O -5.41 2.09 11.97; Ir -7.22 4.48 -10.69; O 7.15 -1.88 11.73; O 7.19 1.69 11.99"}, "notes_on_the_results": {"doubts": ["In r²SCAN, at the interface, the cell without the guest is magnetic, which may be an artefact."]}, "run_times": ["relaxations with the learned potential PET-MAD, which propose the guest's sites, 3 runs (128 to 228 atoms): 103 to 811 s each on 16 vCPUs (AMD EPYC).", "r²SCAN relaxation, 2 runs (128 atoms): 139 to 163 s each on 8 vCPUs (AMD EPYC).", "r²SCAN single point, with a search for lower electronic states, in the DFT code, 2 runs (128 atoms): 34 to 48 s each on one H200.", "PBEsol stresses of the perfect crystal, for its lattice, in the DFT code (2 atoms): 8 s on 16 vCPUs (AMD EPYC).", "PBEsol single point, with a search for lower electronic states, in the DFT code, 2 runs (128 atoms): 135 to 143 s each on 16 vCPUs (AMD EPYC, Intel Xeon).", "RPBE stresses of the perfect crystal, for its lattice, in the DFT code (2 atoms): 8 s on 16 vCPUs (AMD EPYC).", "RPBE single point, with a search for lower electronic states, in the DFT code (128 atoms): 210 s on 16 vCPUs (AMD EPYC).", "RPBE single point, with a search for lower electronic states, in the DFT code (128 atoms): 27 s on one H200.", "r²SCAN relaxation, 6 runs (228 atoms): 22 to 27 s each on one H100.", "r²SCAN relaxation, 9 runs (228 atoms): 392 to 1,187 s each on 16 vCPUs (AMD EPYC, Intel Xeon, Intel Xeon 6975P-C).", "r²SCAN single point, with a search for lower electronic states, in the DFT code, 4 runs (228 atoms): 119 to 191 s each on one H100.", "r²SCAN single point, with a search for lower electronic states, in the DFT code, 7 runs (228 atoms): 693 to 2,114 s each on 32 vCPUs (AMD EPYC, Intel Xeon).", "PBEsol single point, with a search for lower electronic states, in the DFT code, 4 runs (228 atoms): 33 to 51 s each on one H100.", "RPBE single point, with a search for lower electronic states, in the DFT code, 4 runs (228 atoms): 33 to 60 s each on one H100."]}